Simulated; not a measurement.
{"formula": "Na4CeHo3S8", "space_group": "R-3m", "property": "band gap", "method": {"name": "HSE06, without phonons or spin–orbit coupling", "program": "our DFT code", "known_error": "We have no test on such magnets, and in our tests on 44 magnetic insulators of 3d metals HSE06 missed the measured gap by 0.7 eV on average."}, "notes": ["Whether the gap is direct is left open, since the calculated cell is nearly 4 copies of a smaller one, whose bands it folds together.", "Real 4f levels can lie within the gap, and absorb light below it.", "The remaining notes are on the crystal's structure and ground state.", "Ho is calculated as trivalent, with its 4f electrons held in the core, so their moment and levels are left out. Its PAW file is pslibrary's, regenerated with an added f projector that was set by agreement with VASP.", "r²SCAN leaves the 4f electron of trivalent Ce at the Fermi level, which can make an insulator a metal. A partly filled 4f shell has several states in r²SCAN, and a calculation can end in one that is up to 0.1 eV per atom above the lowest.", "r²SCAN can choose the wrong magnetic order, or give one to a crystal that really has none."], "caution": "The crystal's structure or ground state is in some doubt; see the notes after the results.", "structure": {"cell": {"a": 8.009, "c": 19.848}, "sites": [["Na", "3a", 0, 0, 0], ["Na", "9e", 0.5, 0, 0], ["Ce", "3b", 0, 0, 0.5], ["Ho", "9d", 0.5, 0, 0.5], ["S", "6c", 0, 0, 0.242], ["S", "18h", 0.1616, 0.8384, 0.0901]], "relaxed_in": "r²SCAN", "starting_structure": "a calculated one from the Alexandria database"}, "values": {"band_gap_eV": 2.77, "gap_type": null, "least_direct_gap_eV": null}, "ground_state": {"method": "r²SCAN", "program": "our DFT code", "energy_above_hull_meV_per_atom": 8, "band_gap_eV": 0.69, "magnetic_order_without_the_4f_moments_of_Ho": "ferromagnetic", "kind_of_order_is_decided_in_this_method": false}, "notes_on_the_results": {"notes": ["The remaining notes are on the crystal's structure and ground state.", "The magnetic order is undecided, since the lowest states are too close to rank with confidence. The spins lie 8.0 Å or more apart and hardly couple, so they would be paramagnetic at all but the lowest temperatures."]}, "run_times": {"this_property": ["Our DFT code, HSE06 single point with band energies (16 atoms, 3×3×3 k-mesh, bands at 4 k-points, spin-polarised): 2.2 min on 16 vCPUs (AMD EPYC)."]}}